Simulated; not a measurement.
{"formula": "C34H18O2", "space_group": "C2", "property": "Bader charges", "method": {"name": "r²SCAN+rVV10, with Bader's analysis of the density", "program": "our DFT code", "known_error": "In our tests on over 100 crystals, our DFT code's and VASP's mean charges of an element differed by 0.01 e in the median, and by about 0.3 e at most, in perchlorates, where our DFT code's match a calculation with all the electrons."}, "notes": ["Sites are numbered by element in the order of the structure's list, and are given only where an element's atoms differ by 0.05 e or more.", "A Bader charge is not an oxidation state: in a salt it's usually smaller, and in an alloy it also counts how the atoms share the space.", "Our own script averages the atoms' charges, and gives any maximum of the density on a bond between two like atoms of a non-metal or metalloid to those atoms."], "caution": "The crystal's structure or ground state is in some doubt; see the notes after the results.", "values": {"mean_charges_e": {"C": 0.03, "H": 0.07, "O": -1.19}, "charges_of_unlike_sites_e": {"C1": -0.04, "C2": -0.02, "C3": -0.03, "C4": -0.02, "C5": -0.03, "C6": -0.03, "C7": -0.03, "C8": -0.03, "C9": 1.03, "C10": -0.02, "C11": -0.05, "C12": 0.0, "C13": -0.03, "C14": -0.04, "C15": -0.05, "C16": -0.02, "C17": -0.04, "H1": 0.12, "H2": 0.06, "H3": 0.07, "H4": 0.06, "H5": 0.05, "H6": 0.09, "H7": 0.07, "H8": 0.07, "H9": 0.05}, "mean_basin_volumes_Å3": {"C": 10.6, "H": 6.5, "O": 19.5}}, "structure": {"cell": {"a": 13.468, "b": 6.372, "c": 12.624, "beta": 102.21}, "sites": [["C", "4c", 0.0208, 0, 0.1346], ["C", "4c", 0.0533, 0.3143, 0.031], ["C", "4c", 0.0534, 0.838, 0.2058], ["C", "4c", 0.0885, 0.1499, 0.1067], ["C", "4c", 0.1119, 0.0588, 0.6084], ["C", "4c", 0.1201, 0.4694, 0.0156], ["C", "4c", 0.1465, 0.8776, 0.5649], ["C", "4c", 0.1574, 0.8187, 0.2486], ["C", "4c", 0.1695, 0.3944, 0.7219], ["C", "4c", 0.1774, 0.4729, 0.3602], ["C", "4c", 0.1836, 0.1943, 0.6656], ["C", "4c", 0.1943, 0.1388, 0.1572], ["C", "4c", 0.2121, 0.6517, 0.3177], ["C", "4c", 0.2225, 0.465, 0.0711], ["C", "4c", 0.2266, 0.9646, 0.225], ["C", "4c", 0.2402, 0.8015, 0.8613], ["C", "4c", 0.2499, 0.3363, 0.4196], ["H", "4c", 0.0004, 0.7252, 0.2264], ["H", "4c", 0.0593, 0.015, 0.9015], ["H", "4c", 0.0315, 0.092, 0.5987], ["H", "4c", 0.0935, 0.5952, 0.9589], ["H", "4c", 0.0928, 0.7665, 0.5195], ["H", "4c", 0.0969, 0.4368, 0.3464], ["H", "4c", 0.1616, 0.7966, 0.8189], ["H", "4c", 0.2249, 0.1937, 0.4527], ["H", "4c", 0.2282, 0.0934, 0.941], ["O", "4c", 0.0882, 0.477, 0.7242]], "relaxed_in": "r²SCAN+rVV10", "starting_structure": "a measured one from the Crystallography Open Database"}, "ground_state": {"method": "r²SCAN+rVV10", "program": "our DFT code", "energy_above_hull_meV_per_atom": 194, "magnetic_order": "none"}, "notes_on_the_results": {"notes": ["The basins leave out 3% of the cell, where the density is under 0.001 electrons per bohr³.", "The remaining notes are on the crystal's structure and ground state.", "Its volume ends 6% smaller than in the measured structure from which it began. The calculation leaves out thermal and zero-point expansion.", "In our tests on crystals of molecules, so narrow a gap in r²SCAN+rVV10 was typically 25 to 40% narrower than HSE06's, which may itself be too narrow."]}, "run_times": {"this_property": ["Our DFT code, r²SCAN+rVV10 single point with Bader charges (54 atoms, 72 k-points): 34 s on 16 vCPUs (AMD EPYC)."]}}